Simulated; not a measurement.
{"material": "amorphous Ge₄₀As₁₃S₃₁Te₁₆", "nominal_atomic_percent": {"As": 13.0, "Ge": 40.0, "S": 31.0, "Te": 16.0}, "how_its_cells_were_made": "A learned potential (a NEP) cooled 6 melts of about 100 atoms (starting temperature 1200 K) at 0.7 K/ps, under 0.3 GPa, and another, PET-MAD, annealed them. VASP, in r²SCAN+rVV10 without spin, then relaxed each glass's atoms and volume at 0 K. The melts were cooled under a load, which was chosen to bring six trial glasses near their measured densities. So fast a quench leaves more disorder than a real glass has, and the composition may really crystallise or unmix.", "cell": "Number 5 of 6. One cell's values scatter about the glass's.", "atoms_in_the_cell": {"As": 12, "Ge": 39, "S": 30, "Te": 16}, "structure": {"method": "A learned potential's quench, last relaxed in r²SCAN+rVV10 by our DFT code.", "cubic_cell_side_angstrom": 13.882, "positions_angstrom": {"As": [[7.55, 13.54, 1.3], [2.06, 10.36, 3.79], [0.97, 3.43, 13.63], [4.87, 1.74, 12.66], [0.67, 6.64, 12.13], [12.55, 11.97, 12.46], [11.65, 8.45, 0.75], [1.34, 6.31, 1.71], [10.77, 2.73, 6.71], [13.52, 5.44, 0.13], [6.63, 6.32, 4.16], [2.42, 7.54, 13.7]], "Ge": [[5.57, 9.33, 6.9], [7.37, 6.81, 12.65], [3.98, 5.84, 12.82], [1.57, 0.35, 6.17], [10.61, 6.66, 5.74], [0.27, 13.78, 13.0], [3.47, 9.54, 8.34], [11.65, 12.64, 10.28], [10.73, 4.99, 7.57], [4.49, 1.43, 2.71], [13.16, 3.73, 9.69], [12.61, 12.73, 2.29], [3.06, 6.24, 6.99], [4.2, 12.78, 7.66], [0.45, 4.51, 5.89], [8.26, 2.13, 6.75], [12.08, 1.8, 8.55], [4.98, 11.39, 10.87], [10.23, 6.44, 1.45], [6.23, 3.27, 0.18], [1.27, 2.69, 3.04], [1.2, 3.24, 11.19], [13.48, 8.08, 2.46], [6.78, 1.86, 2.13], [13.34, 13.84, 7.49], [9.43, 13.82, 3.69], [8.05, 7.43, 2.26], [10.5, 12.37, 13.77], [9.97, 5.36, 10.0], [2.34, 12.88, 4.11], [4.96, 8.11, 4.74], [8.4, 11.62, 11.07], [6.35, 13.68, 13.02], [11.88, 13.3, 5.54], [11.77, 9.52, 3.99], [8.05, 4.5, 13.02], [2.25, 12.99, 0.63], [8.34, 7.51, 5.47], [5.83, 4.48, 6.14]], "S": [[4.96, 11.89, 13.03], [1.24, 0.25, 2.55], [13.02, 11.61, 4.43], [13.22, 12.02, 8.79], [2.5, 11.35, 7.36], [7.87, 4.41, 7.17], [5.15, 6.15, 7.68], [9.76, 12.86, 5.89], [10.55, 11.59, 1.98], [3.44, 2.98, 3.83], [2.31, 4.16, 7.12], [11.66, 0.77, 3.74], [4.78, 4.87, 0.82], [8.95, 10.89, 13.09], [10.94, 0.86, 10.23], [9.89, 4.43, 0.43], [6.81, 10.21, 10.41], [3.48, 1.32, 0.56], [13.06, 5.26, 7.97], [7.7, 13.72, 11.2], [6.94, 8.21, 0.48], [11.78, 4.66, 11.18], [0.38, 2.14, 5.3], [5.48, 6.9, 11.49], [3.51, 0.96, 7.11], [3.4, 9.88, 10.56], [9.99, 11.31, 9.56], [2.99, 6.98, 4.88], [4.51, 13.31, 3.67], [4.62, 13.28, 9.79]], "Te": [[1.42, 0.7, 10.76], [9.61, 0.91, 0.3], [4.41, 9.75, 2.81], [8.44, 2.75, 3.9], [9.38, 7.63, 11.22], [8.51, 9.52, 3.79], [11.96, 8.69, 6.51], [7.82, 8.41, 7.82], [0.79, 10.37, 1.48], [1.59, 7.81, 8.39], [3.43, 4.44, 10.66], [8.13, 3.63, 10.6], [12.8, 8.53, 12.33], [6.28, 11.81, 6.53], [12.81, 1.89, 0.12], [11.55, 5.48, 3.56]]}}, "density": {"method": "The volume that VASP's r²SCAN+rVV10 gave after the learned potential's quench.", "known_error": "It was about 4% under the measured density in 32 chalcogenide glasses and films.", "g_per_cm3": 4.18}, "thermal_conductivity": {"method": "Calculated by the harmonic theory of Allen and Feldman, in r²SCAN+rVV10 without spin, by our plane-wave PAW DFT code. That relaxed the cell's atoms again at its volume, to 0.003 eV/Å, and found its force constants by perturbation theory, at 300 eV and Γ. They were interpolated to 4×4×4 wavevectors, with the long-ranged forces of the Born charges. A mode's diffusivity sums its couplings to the others by the heat flux, and we gave that sum's delta function a Gaussian's standard deviation of 0.51 meV, which is four spacings of the lower half of the modes. The modes have Bose–Einstein statistics, and the structure is frozen at every temperature. Anharmonicity, the long free paths of sound waves, any electrons' heat and a film's interfaces are left out.", "known_error": "It usually reads low, and it failed its check on changes. For about 35 chalcogenide glasses and films at room temperature, it gave a median of about 0.75 of the measured value, and 0.6 to 1.15 for eight in ten. Most bulk selenides read about 0.7, as did Ge₂Sb₂Te₅, the best-measured film, while one laboratory's films and two Te-rich glasses mostly read high. It followed the changes among bulk Ge–Ga–Se glasses, but among like tellurides it did worse than assuming none. Other temperatures are unchecked, and many such glasses soften or crystallise below 600 K.", "at_300_k_w_per_m_k": 0.177, "along_x_y_and_z_at_300_k_w_per_m_k": [0.216, 0.149, 0.166], "by_temperature_w_per_m_k": {"100 K": 0.153, "150 K": 0.166, "200 K": 0.172, "250 K": 0.175, "300 K": 0.177, "400 K": 0.179, "500 K": 0.18, "600 K": 0.181}}, "dielectric_response": {"method": "Perturbation theory in r²SCAN+rVV10 by our DFT code, on one shifted k-point, with the ions' part from the harmonic modes at Γ. One soft mode can dominate that part in a cell.", "known_error": "These weren't checked against measurements, and defect levels in a quenched cell's gap can inflate them. In 99 chalcogenide cells the electronic constant was a median 6% above that of a method in VASP, and the static one 9%. In this cell, the program warned that the k-points may be too few for this response.", "electronic_dielectric_constant": 9.34, "static_dielectric_constant": 13.4, "mean_born_charges_e": {"As": -0.16, "Ge": 1.96, "S": -1.93, "Te": -1.03}}, "run_times": ["r²SCAN+rVV10 relaxation, perturbation theory with a field and Allen–Feldman sums in our DFT code (97 atoms): 837 s on 16 vCPUs (Intel Xeon)."]}